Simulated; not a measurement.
{"formula": "Ba2FeTeO6", "space_group": "C2/m", "property": "band gap and magnetic moments under pressure", "method": {"name": "r²SCAN+U (U = 2.5 eV on Fe), from cells of slightly less and more volume with the shape and atoms relaxed, at 0 K", "program": "dft", "known_error": "In our tests of r²SCAN on nine mostly stiff crystals without moments, the gap's dE/d ln V was on average 1.0 eV from the measured one and its dE/dP 7 meV per GPa, though a soft crystal's error per GPa can be many times that, and those tests say nothing of a magnet's slopes."}, "notes": ["The slopes leave out spin–orbit coupling, which can change them.", "The remaining notes are on the crystal's structure and ground state.", "In our tests on oxides, the gap in r²SCAN with a U missed measured ones by 0.5 eV on average, and was about as often too wide as too narrow.", "r²SCAN+U can choose the wrong magnetic order, or give one to a crystal that really has none.", "With a U, an order of the d orbitals can distort a crystal far more than it really does."], "caution": "Some of these results are doubtful; see the notes after them.", "structure": {"cell": {"a": 10.162, "b": 5.891, "c": 10.12, "beta": 108.84}, "sites": [["Ba", "4i", 0.1277, 0, 0.386], ["Ba", "4i", 0.2867, 0, 0.8457], ["Fe", "4i", 0.4003, 0, 0.2103], ["Te", "2a", 0, 0, 0], ["Te", "2d", 0, 0.5, 0.5], ["O", "4i", 0.1833, 0, 0.1348], ["O", "4i", 0.3867, 0, 0.6218], ["O", "8j", 0.0557, 0.2316, 0.893], ["O", "8j", 0.1158, 0.2713, 0.6197]], "relaxed_in": "r²SCAN+U (U = 2.5 eV on Fe)", "starting_structure": "a calculated one from the Alexandria database"}, "values": {"gap_slope_with_pressure_meV_per_GPa": null, "gap_slope_with_log_volume_eV": null, "least_direct_gap_slope_with_log_volume_eV": null, "log_moment_slope_with_log_volume": null, "hydrostatic_bulk_modulus_GPa": null}, "ground_state": {"method": "r²SCAN+U", "program": "dft", "energy_above_hull_meV_per_atom": 37, "band_gap_eV": 1.93, "band_gap_with_spin_orbit_eV": 1.94, "magnetic_order": "antiferromagnetic"}, "notes_on_the_results": {"notes": ["The atoms move on by up to 0.26 Å once they are relaxed more tightly, even with no strain, so the numbers that follow may be far off, and don't count as results. With 2% less and more volume (steps of 0.02 in ln V), and the shape and atoms relaxed, in the same magnetic order, the pressure changes by +2.32 and −2.09 GPa, which is a bulk modulus of 110 GPa. Each 1% of volume changes a by 0.34%, b by 0.32% and c by 0.32%, and the angles too. The r²SCAN+U gap changes by +60 meV when squeezed and by −51 meV when stretched, so dE/d ln V is −2.77 eV and dE/dP is 25.1 meV per GPa. The least direct gap changes by +66 meV when squeezed and by −58 meV when stretched, so its dE/d ln V is −3.10 eV and its dE/dP is 28.1 meV per GPa. The integral of the spin density's size, which is 0.40 μB per atom, changes by −0.03% when squeezed and by +0.03% when stretched, so d ln m/d ln V is 0.01.", "Its elastic constants didn't settle whether the structure is mechanically stable, and these results are for it with its symmetry kept.", "The remaining notes are on the crystal's structure and ground state.", "The crystal's relaxation began in space group R-3m with 20 atoms in the primitive cell, and didn't keep that symmetry."]}, "run_times": {"this_property": ["r²SCAN+U relaxation in a fixed cell, 11 runs (40 atoms, 84 k-points, spin-polarised): from 2.9 min (6 steps) to 6.5 min (11 steps) on 16 vCPUs (AMD EPYC), summing to 52 min.", "r²SCAN+U single point with band energies, 3 runs (40 atoms, 84 k-points, bands at 50 k-points, spin-polarised): 90 s to 1.8 min each on 16 vCPUs (AMD EPYC), summing to 5.0 min.", "Together these used 15 vCPU-hours."]}}